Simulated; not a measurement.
{"formula": "Ba2Zn2SbAsF2", "space_group": "P4mm", "property": "infrared spectrum", "method": {"name": "r²SCAN, from the harmonic vibrations at Γ and the Born charges", "program": "dft", "known_error": "In our tests of r²SCAN on 200 measured infrared and Raman lines of 41 crystals, half of the frequencies were within 1.6% and nine in ten within 7%, soft ones worst, but no intensity was compared with a measurement."}, "notes": ["By symmetry, the optical modes are 2B1, seen in Raman spectra alone; and 5A1 + 7E, seen in both Raman and infrared spectra.", "Only a few kinds of bond are examined in naming a mode's motion, so it may also stretch others.", "The lines are at their harmonic, transverse frequencies. Stability away from Γ wasn't calculated. Intensities are areas, averaged over directions and for a mole of the formula as it's written. A relative one has the largest as 100, and is null where symmetry forbids the line. Brackets give the direction of the field that is absorbed. Only the main shares of the kinetic energy are given.", "The remaining notes are on the crystal's structure and ground state.", "With spin–orbit coupling a gap in r²SCAN is usually too narrow, so it needn't be nearer the real one than the gap without."], "caution": "Some of these results are doubtful; see the notes after them.", "values": {"infrared_active_lines": 12, "strongest_line_cm-1": null}, "structure": {"cell": {"a": 4.335, "c": 9.716}, "sites": [["Ba", "1a", 0, 0, 0], ["Ba", "1b", 0.5, 0.5, 0.3121], ["Zn", "2c", 0.5, 0, 0.6757], ["Sb", "1a", 0, 0, 0.507], ["As", "1b", 0.5, 0.5, 0.8268], ["F", "2c", 0.5, 0, 0.1579]], "relaxed_in": "r²SCAN", "starting_structure": "a calculated one from the Open Quantum Materials Database"}, "ground_state": {"method": "r²SCAN", "program": "dft", "energy_above_hull_meV_per_atom": 10, "magnetic_order": "none"}, "notes_on_the_results": {"notes": ["In r²SCAN the least direct gap is only 0.13 eV, under our limit of 0.3 eV, below which the response to a field may not be converged. So the spectrum's numbers are only as calculated, and none but the number of lines counts as a value.", "The second strongest line, at 261 cm⁻¹, is 81% as strong as the strongest, so a small error could make them change places.", "The Born charges, as means over directions and each element's atoms, are 3.04 for Ba, 1.71 for Zn, −3.16 for Sb, −2.55 for As and −1.90 for F. A line's dipole needn't follow from the mean Born charges, since their principal values run from 0.48 to 2.38 for Zn, from −4.00 to −1.49 for Sb, from −3.06 to −1.51 for As and from −2.71 to −1.46 for F.", "The highest longitudinal wave lies at 338 cm⁻¹.", "Spin–orbit coupling closes the gap in r²SCAN, so these values, which leave it out, may be far off.", "The remaining notes are on the crystal's structure and ground state.", "In r²SCAN, a gap as narrow as this crystal's is often half the real one, or less."]}, "run_times": {"this_property": ["r²SCAN DFPT Γ-point phonons, permittivity and Born charges with their ground state (8 atoms, 196 k-points, 2,500-point k-mesh for the density and further k-points of its own for the field's response): 3.1 min on 16 vCPUs (Intel Xeon)."]}}